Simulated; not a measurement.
{"conductor": "OsSi (CsCl type)", "space_group": "Pm-3m (221)", "shape": "a free-standing (111) film with both faces ending in Si", "atoms_in_the_bare_cut's_repeat": "Os2Si3", "nominal_thickness_nm_at_r²SCAN's_lattice": 0.42, "series": ["The (111) films of OsSi (CsCl type) with both faces ending in Si"], "about": "The ballistic conductance counts the channels that are open along the current, with the atoms at rest. It's the most that this perfect periodic structure could pass, with ideal contacts, and isn't a resistivity: a real line conducts far less once it's longer than a mean free path, and roughness can scatter its surface's states most.", "method": "Plane-wave PAW DFT in VASP, in r²SCAN, PBEsol, RPBE and PBEsol+SOC, at 450 eV, with the datasets Si and Os, about 15 Å of vacuum and no dipole correction. The structure is r²SCAN's, and in PBEsol and RPBE it's scaled evenly to that method's own bulk volume, without being relaxed again. PBEsol+SOC adds spin–orbit coupling to PBEsol's converged potential, without further self-consistency. The self-consistent run, which gives the work function, has a Gaussian smearing of 0.06 eV, and k-points that span 60 Å or more. In its fixed potential we took the bands and their slopes at 448 k-points in r²SCAN, on a mesh that is 3 times as fine near the Fermi level. Our own script then continued each level linearly across its cell of that mesh, found the chemical potential at 300 K, and averaged the number of open channels over the electrons' energies. The bulk's values are calculated likewise, along the same direction. The nominal thickness is that of a layer that holds the conductor's atoms at the bulk's mean volume for an atom. The excess energy is at 0 K, over as much of the bulk crystal as its atoms make, with the rest as diamond Si. That is a lower bound, as the conductor may form a richer compound before it can stand beside that element. 1 fΩ m² is 10⁻¹⁵ Ω m², and one quantum is 77.5 µS.", "structure_found_by": "It's a flat cut through the crystal. It keeps r²SCAN's bulk lattice along its plane, in the shortest repeat. PBEsol relaxed all its atoms, both as cut and from a shaken start with no symmetry. The shaken one ended no lower, to within 4 meV, so r²SCAN then relaxed the other. Longer repeats and other packings weren't searched, so it needn't be the lowest form, and a real film might reconstruct or break up. r²SCAN's relaxation has 0.1 eV of smearing, and k-points that span 40 Å or more. With those it also tried a start with parallel moments and one with mixed signs. No moment of 0.1 μB stayed that lowers the cell by 3 meV, so the final runs start with no spin.", "tests": "Our sums gave free electrons' exact conductance within 1% in one, two and three dimensions, but they can miscount at a node or a small gap, usually upwards, unless the mesh there is very fine. Several metals' bulk conductances are within about 1% of those that a second code, our DFT code, gave by another method, and CoSi's and CuAl2's within 3%. A finer mesh moved most tested bulks' by at most about 1%. In seven films, of Cu, Ru, Mo, NiAl, MoP, CoSi and NbAs, a cutoff of 600 eV, 5 Å more vacuum, denser k-points or a finer mesh for the bands moved r²SCAN's conductance by at most 1.1%, its excess energy by 0.4% and its work function by 0.03 eV (0.7%). ", "lab_check": "The conductance hasn't been checked against measurements. The work functions missed our check, on 24 clean faces of ten elements, in films of 1.5 nm or more, against Derry, Kern and Worth's recommended values (as arXiv:1902.07811 quotes them). On average r²SCAN's were 0.28 eV (5.9%) off, PBEsol's 0.20 eV (4.2%) and RPBE's 0.41 eV (8.7%), mostly too low, where our mark was 5%. Their changes between faces were 38 to 43% off, against a mark of 35%, though about 89% had the right sign.", "results": {"r²SCAN": {"ballistic_conductance_along": {"[10-1]": {"in_quanta_of_2e2_over_h_per_nm_of_width": 4.79, "per_area_of_the_cross_section_per_fOhm_m2": 0.875, "the_bulk's_per_fOhm_m2": 0.457, "over_the_bulk's": 1.92, "quanta_with_the_chemical_potential_shifted_by_eV": {"-0.2": 3.24, "-0.1": 3.63, "+0.1": 3.94, "+0.2": 3.42}, "conductivity_over_the_bulk's_if_all_states_had_one_lifetime": 1.05}, "[1-21]": {"in_quanta_of_2e2_over_h_per_nm_of_width": 4.92, "per_area_of_the_cross_section_per_fOhm_m2": 0.899, "the_bulk's_per_fOhm_m2": 0.463, "over_the_bulk's": 1.94, "quanta_with_the_chemical_potential_shifted_by_eV": {"-0.2": 3.27, "-0.1": 3.68, "+0.1": 4.07, "+0.2": 3.54}, "conductivity_over_the_bulk's_if_all_states_had_one_lifetime": 1.05}}, "density_of_states_at_the_chemical_potential_per_eV_and_atom_of_the_conductor": 0.814, "the_bulk's_density_of_states": 0.127, "work_function_eV": 5.39, "excess_energy_eV_per_atom": 0.581, "excess_energy_per_nominal_surface_J_m2": 1.55}, "PBEsol": {"lengths_scaled_by": 0.9995, "ballistic_conductance_along": {"[10-1]": {"in_quanta_of_2e2_over_h_per_nm_of_width": 4.74, "per_area_of_the_cross_section_per_fOhm_m2": 0.865, "the_bulk's_per_fOhm_m2": 0.47, "over_the_bulk's": 1.84, "quanta_with_the_chemical_potential_shifted_by_eV": {"-0.2": 3.25, "-0.1": 3.64, "+0.1": 3.9, "+0.2": 3.41}, "conductivity_over_the_bulk's_if_all_states_had_one_lifetime": 1.01}, "[1-21]": {"in_quanta_of_2e2_over_h_per_nm_of_width": 4.86, "per_area_of_the_cross_section_per_fOhm_m2": 0.888, "the_bulk's_per_fOhm_m2": 0.477, "over_the_bulk's": 1.86, "quanta_with_the_chemical_potential_shifted_by_eV": {"-0.2": 3.29, "-0.1": 3.68, "+0.1": 4.03, "+0.2": 3.53}, "conductivity_over_the_bulk's_if_all_states_had_one_lifetime": 1.01}}, "density_of_states_at_the_chemical_potential_per_eV_and_atom_of_the_conductor": 0.826, "the_bulk's_density_of_states": 0.135, "work_function_eV": 5.3, "excess_energy_eV_per_atom": 0.609, "excess_energy_per_nominal_surface_J_m2": 1.63}, "RPBE": {"lengths_scaled_by": 1.0104, "ballistic_conductance_along": {"[10-1]": {"in_quanta_of_2e2_over_h_per_nm_of_width": 4.69, "per_area_of_the_cross_section_per_fOhm_m2": 0.848, "the_bulk's_per_fOhm_m2": 0.481, "over_the_bulk's": 1.77, "quanta_with_the_chemical_potential_shifted_by_eV": {"-0.2": 3.09, "-0.1": 3.58, "+0.1": 3.9, "+0.2": 3.35}, "conductivity_over_the_bulk's_if_all_states_had_one_lifetime": 0.971}, "[1-21]": {"in_quanta_of_2e2_over_h_per_nm_of_width": 4.82, "per_area_of_the_cross_section_per_fOhm_m2": 0.871, "the_bulk's_per_fOhm_m2": 0.487, "over_the_bulk's": 1.79, "quanta_with_the_chemical_potential_shifted_by_eV": {"-0.2": 3.14, "-0.1": 3.62, "+0.1": 4.03, "+0.2": 3.48}, "conductivity_over_the_bulk's_if_all_states_had_one_lifetime": 0.971}}, "density_of_states_at_the_chemical_potential_per_eV_and_atom_of_the_conductor": 0.823, "the_bulk's_density_of_states": 0.145, "work_function_eV": 5.14, "excess_energy_eV_per_atom": 0.488, "excess_energy_per_nominal_surface_J_m2": 1.28}, "PBEsol+SOC": {"lengths_scaled_by": 0.9995, "ballistic_conductance_along": {"[10-1]": {"in_quanta_of_2e2_over_h_per_nm_of_width": 4.78, "per_area_of_the_cross_section_per_fOhm_m2": 0.874, "the_bulk's_per_fOhm_m2": 0.342, "over_the_bulk's": 2.56, "quanta_with_the_chemical_potential_shifted_by_eV": {"-0.2": 3.15, "-0.1": 3.85, "+0.1": 3.96, "+0.2": 3.38}, "conductivity_over_the_bulk's_if_all_states_had_one_lifetime": 1.56}, "[1-21]": {"in_quanta_of_2e2_over_h_per_nm_of_width": 4.9, "per_area_of_the_cross_section_per_fOhm_m2": 0.896, "the_bulk's_per_fOhm_m2": 0.343, "over_the_bulk's": 2.61, "quanta_with_the_chemical_potential_shifted_by_eV": {"-0.2": 3.18, "-0.1": 3.9, "+0.1": 4.08, "+0.2": 3.5}, "conductivity_over_the_bulk's_if_all_states_had_one_lifetime": 1.56}}, "density_of_states_at_the_chemical_potential_per_eV_and_atom_of_the_conductor": 0.867, "the_bulk's_density_of_states": 0.122}}, "agreement_on_the_conductance_per_area": {"[10-1]": {"range_across_methods_as_percent_of_their_mean": 3, "it_is": "above the bulk's in every method"}, "[1-21]": {"range_across_methods_as_percent_of_their_mean": 3, "it_is": "above the bulk's in every method"}}, "inside_the_film": {"about": "In r²SCAN. The shares of the conductance along [10-1] weigh each state by its projections on the atoms' spheres, which favour d orbitals.", "layers": 5, "spacings_of_the_top_layers_in_the_bulk_and_here_A": [[0.849, 0.794], [0.849, 0.813], [0.849, 0.813]], "percent_of_the_conductance_by_layer_from_the_top": [["Si", 6.4], ["Os", 40.8], ["Si", 5.6], ["Os", 40.8], ["Si", 6.4]]}, "structure_in_r²SCAN": {"repeat_A": [[4.1573, 0.0, 0.0], [2.0786, 3.6003, 0.0]], "currents'_directions": {"[10-1]": [1.0, 0.0, 0.0], "[1-21]": [0.0, -1.0, 0.0]}, "atoms_A": [["Si", 4.157, 2.4, 7.593], ["Os", 0.0, 0.0, 8.387], ["Si", 2.079, 1.2, 9.2], ["Os", 4.157, 2.4, 10.013], ["Si", 0.0, 0.0, 10.807]]}, "run_times": ["r²SCAN relaxation of a bulk crystal, in VASP, 4 runs (2 atoms): 11 to 31 s each on 16 vCPUs (AMD EPYC, Intel Xeon).", "r²SCAN bands of a bulk crystal, in VASP (2 atoms): 184 s on 16 vCPUs (Intel Xeon).", "PBEsol relaxation of a bulk crystal, in VASP, 4 runs (2 atoms): 5 to 12 s each on 16 vCPUs (AMD EPYC, Intel Xeon).", "PBEsol bands of a bulk crystal, in VASP (2 atoms): 75 s on 16 vCPUs (AMD EPYC).", "RPBE relaxation of a bulk crystal, in VASP, 4 runs (2 atoms): 6 to 12 s each on 16 vCPUs (AMD EPYC, Intel Xeon).", "RPBE bands of a bulk crystal, in VASP (2 atoms): 102 s on 16 vCPUs (AMD EPYC).", "PBEsol bands with spin–orbit coupling of a bulk crystal, in VASP (2 atoms): 356 s on 16 vCPUs (AMD EPYC).", "PBEsol relaxation of a film, in VASP, 2 runs (5 atoms): 31 to 132 s each on 16 vCPUs (AMD EPYC, Intel Xeon).", "r²SCAN relaxation of a film, in VASP (5 atoms): 90 s on 16 vCPUs (AMD EPYC).", "r²SCAN single point of a film, in VASP, 2 runs (5 atoms): 107 to 184 s each on 16 vCPUs (AMD EPYC, Intel Xeon).", "r²SCAN bands of a film, in VASP (5 atoms): 748 s on 16 vCPUs (Intel Xeon).", "r²SCAN single point of a bulk crystal, in VASP, 2 runs (2 atoms): 27 to 67 s each on 16 vCPUs (AMD EPYC).", "PBEsol bands of a film, in VASP (5 atoms): 333 s on 16 vCPUs (Intel Xeon).", "PBEsol single point of a bulk crystal, in VASP, 2 runs (2 atoms): 9 to 34 s each on 16 vCPUs (AMD EPYC, Intel Xeon).", "RPBE bands of a film, in VASP (5 atoms): 364 s on 16 vCPUs (AMD EPYC).", "RPBE single point of a bulk crystal, in VASP, 2 runs (2 atoms): 9 to 40 s each on 16 vCPUs (AMD EPYC).", "PBEsol bands with spin–orbit coupling of a film, in VASP (5 atoms): 1,891 s on 16 vCPUs (Intel Xeon)."]}